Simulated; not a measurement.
{"formula": "Ti3Ga2Al", "space_group": "C2/c", "property": "plasma frequency and Fermi velocity", "method": {"name": "r²SCAN", "program": "The DFT code and BoltzTraP2 26.3.1", "known_error": "In our tests on 28 metals, its plasma frequencies missed the measured ones by 13% in the median and were mostly too high, most of all in the magnets Fe and FeSn, at 1.7 and 2.6 times the measured."}, "notes": ["BoltzTraP2 interpolated the bands from 6822 irreducible k-points. The sums over the Fermi surface are at 300 K, without spin–orbit coupling. The plasma frequency is Drude's, unscreened. All electrons are taken to have one mean free path λ, which isn't calculated. Correlations that make electrons heavier are left out."], "caution": "The crystal's structure or ground state is in some doubt; see the notes after the results.", "values": {"plasma_frequency_eV": 2.26, "rms_fermi_velocity_1e5_m_per_s": 2.76, "resistivity_times_mean_free_path_1e-16_ohm_m2": 29.6, "lowest_plasma_frequency_eV": 1.91, "highest_plasma_frequency_eV": 2.49, "resistivity_times_mean_free_path_along_best_axis_1e-16_ohm_m2": 26.6, "resistivity_times_mean_free_path_along_worst_axis_1e-16_ohm_m2": 36.5}, "structure": {"cell": {"a": 13.862, "b": 5.373, "c": 5.215, "beta": 102.37}, "sites": [["Ti", "4e", 0, 0.1269, 0.25], ["Ti", "8f", 0.1683, 0.3763, 0.5793], ["Ga", "8f", 0.1643, 0.1234, 0.0487], ["Al", "4e", 0, 0.6222, 0.25]], "relaxed_in": "r²SCAN", "starting_structure": "a calculated one from the Alexandria database"}, "ground_state": {"method": "r²SCAN", "program": "dft", "energy_above_hull_meV_per_atom": 45, "magnetic_order": "none"}, "notes_on_the_results": {"notes": ["The plasma frequency is 2.49 eV at 2° from the normal to the ab plane, 2.34 along b and 1.91 at 2° from a, with a root mean square of 2.26. On their own k-mesh, these sums have 0.40 states per eV and atom at the Fermi level.", "The resistivity times λ is 26.6 × 10⁻¹⁶ Ω m² along b, 27.5 at 14° from the normal to the ab plane and 36.5 at 14° from a, with a harmonic mean of 29.6.", "The remaining notes are on the crystal's structure and ground state.", "Another structure of this formula, one built by analogy with a form of Ti₃VGa₂, in space group Cmmm, lies 39 meV per atom below the crystal."]}, "run_times": {"this_property": ["r²SCAN single point with band energies, 13 runs (12 atoms, 240 k-points): from 9 s (bands at 112 k-points) to 67 s (bands at 1,706 k-points) on 16 vCPUs, summing to 6.7 min.", "BoltzTraP2, band interpolation and Boltzmann transport, 4 runs (12 atoms, 6 bands): from 2 s (112 irreducible k-points) to 22 s (2,444 irreducible k-points) on 4 vCPUs (Intel Xeon), summing to 31 s.", "BoltzTraP2, band interpolation and Boltzmann transport (12 atoms, 6 bands, 6,822 irreducible k-points): 2.1 min on 32 vCPUs (AMD EPYC).", "Together these used 3.0 vCPU-hours."]}}